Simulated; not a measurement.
{"title": "Selective deposition: Hf(NMe₂)₄ [tetrakis(dimethylamido)hafnium] on a layer of the inhibitor aniline on bare amorphous HfO₂", "layer": {"each_molecule_binds_by": "aniline → C₆H₆N* + H*", "molecules_in_the_full_cell": 2, "molecules_per_nm2": 1.7, "note": "The layer is taken as given here, whether or not it would form and last at a process's temperature. Its groups differ in their H atoms, and by their shortest bonds the cell has 1 C₆H₇N and 1 C₆H₆N."}, "notation": "A star marks what is bound to the surface, and an inhibitor's group is written as its formula in square brackets.", "series": [{"series": "Selective deposition: Hf(NMe₂)₄ [tetrakis(dimethylamido)hafnium] on a layer of aniline on each surface", "what_changes": "the surface"}, {"series": "Selective deposition: each precursor on a layer of aniline on bare amorphous HfO₂", "what_changes": "the precursor"}, {"series": "Selective deposition: Hf(NMe₂)₄ [tetrakis(dimethylamido)hafnium] on a layer of each inhibitor on bare amorphous HfO₂", "what_changes": "the inhibitor"}], "method": {"slab": "The slab was cut from a glass that the learned potential PET-MAD-S 1.6 quenched from the melt, and that r²SCAN+rVV10 relaxed to zero stress. Its lower part is held, and carries three split water molecules. That potential placed the water, and annealed the slab, and r²SCAN+rVV10 then chose among several forms. Learned potentials proposed the layer's packing. For this record DFT relaxed all but the 49 held atoms of the slab's 121 (Hf₂₈C₁₂H₂₀N₂O₅₉), in a periodic cell of 11.05 by 10.82 Å at 92° (1.19 nm²) that is 32.5 Å high. Those atoms and that height are the full layer's.", "dft": "Plane-wave PAW DFT, with a cutoff of 540 eV (around which the plane waves fade out), the Γ point alone, Gaussian smearing of 0.01 eV and a dipole correction. Each gas is one molecule in a box, at the same cutoff. Structures were converged on r²SCAN+rVV10's own forces, to 0.05 eV/Å, or at worst 0.1, unless a doubt says otherwise, by our optimiser, in which a learned potential only chooses the next point. Each energy is then a single point with a search for lower electronic states, magnetic ones included. The values in HSE06-D3(BJ), optB88-vdW, rev-vdW-DF2 and ωB97M-V are such single points on r²SCAN+rVV10's structures, and not those methods' own minima or saddles.", "search": "The structures were proposed by the potential PET-MAD (PET-MAD-S 1.6, learned from r²SCAN without spin), with D3(BJ) added. For binding, the whole precursor was dropped on the layer from up to 32 starts, and the lowest were briefly annealed with the layer. A reaction's own start counts as bound too, unless the potential's way in to it has a hump that would hinder it. A lower start behind such a hump is noted, or listed as a reaction if it binds by over 1.8 eV. Each search's energies count from the lowest, in DFT, of a few forms of the layer alone, among them any lower one that it had itself made. These reactions were searched, unless a note says otherwise: the sort that is fastest on the clean face and up to two others, at the roomiest places that the layer leaves, and the likeliest of a few sorts of attack on the inhibitor. For each, the precursor was lowered into the layer from up to 32 starts, held with its bonds half made, and annealed. The lowest structures were climbed to saddles, or scanned along those bonds. Where the top was low, the precursor was also drawn back out by stages, to look for a higher point on its way in. DFT then converged the best path's top and its products, but didn't follow the path between them. A saddle has a negative curvature in DFT along the reacting bonds, and may have soft unstable motions besides. Where none was reached, the top is a structure that springs held, without the springs' energy, which can lie above or below the true saddle. Where the way in has a top too, the values are for the one whose free energy at 500 K is estimated to be higher, and each rate takes whichever is higher by its own method and temperature. A second learned potential also annealed some of the best structures, and its structure is used where DFT found that clearly lower. A lower pose or path, or another reaction altogether, may exist.", "states": "All of these are r²SCAN+rVV10's, unless a key names another method. An atom's number is its place in the cell, and a bonded neighbour is any atom within about 1.3 times the sum of the covalent radii, which at a saddle can be a mere contact. Energies count from the surface before the step, with any arriving gas far away. A slab's gap and edges are those of the whole thin slab at its k-points, surface states and underside included, so they aren't the material's own. The dipole is the whole cell's, and is positive where its positive end is on top. The room above a site is the mean distance to the inhibitors' nearest heavy atom from points 1.5, 3 and 4.5 Å above it, each counted up to 6 Å. Positions are those of the precursor and the atoms that hold it, with the vacuum along +z.", "rates": "Rates are by transition-state theory, from each named method's energies on r²SCAN+rVV10's structures, with a value for each temperature. The spread is the range of the methods' logarithms. rev-vdW-DF2 and optB88-vdW are close kin, so their agreement shows little. Gases are ideal, with their translation, rigid rotation, symmetry number and spin. Estimated vibrations come from a rule of ours, which turns a gas's rigid motions into soft vibrations and is fitted to calculated ones, so their prefactors are only typical ones. On 919 calculated states, most of them outside that fit, it misses the free energy's thermal part by 12% on average (about 13-fold in a rate at 280 °C), and by far more with bulky ligands, so it's shifted to match a like calculated state where there is one. For a bulky precursor that is bonded or reacting on an insulator's layer, that shift instead comes from fits of ours to how tightly its structure is held, made on about 4,000 calculated states. With each face left out in turn, they miss those states' thermal part by 5% on average (about threefold in a rate at 250 °C). They're less sure in the most crowded states, and at a top that is no saddle. Every site is taken to cover 0.2 nm², to match the calculated one, to ignore its neighbours and to trap each molecule that strikes it while it's empty. Desorption follows from that by detailed balance. “At once” marks a constant over kT/h, about 10¹³ s⁻¹, where this theory fails and no spread is given. A reaction's rate is how fast an unreacted site is converted for good, if that were its only reaction. A product can fall back until its by-product leaves, or until a further step uses it up, which is assumed to take a second. Only the time that a site spends unreacted is counted, so a rate can exceed that step's. The rate includes the wait for a molecule, so it can't exceed the collisions, and methods that all reach that limit may still differ on the barrier. Tunnelling, other conformers and a weakly bound molecule's free gliding are left out, so the spread isn't the whole error. These are single steps on an ideal face, and not rates of growth."}, "known_errors": ["This method's transition states missed our check against measurements: r²SCAN+rVV10 put 18 of 19, mostly of small molecules on silicon and metals, lower against the gas than experiments do, and was off by 0.38 eV on average (76% of their mean size, or 3.7 decades in a rate at 250 °C), and rev-vdW-DF2 by 0.30 eV (59%). A second check judged r²SCAN+rVV10's mean errors by pass marks that we fixed beforehand. Its measurements are mostly of small molecules, and its desorptions mostly of weakly bound ones, near 200 K. The 55 free-energy barriers to desorption from metals were 22% off, mostly too high, which passes, but is no better than guessing one value for all (rev-vdW-DF2 was 30% off, mostly too low, and misses). Without Au and Ag r²SCAN+rVV10's error is 32%, which would miss. The 31 on bare oxides and graphite were 18% off, which passes (rev-vdW-DF2 was 29% off, and misses). The 20 prefactors of desorption were 1.5 decades off, mostly too high, which only just passes, but is no better than guessing one value for all. The 16 free-energy barriers to a first reaction on metals were 26% off, mostly too low, which misses (rev-vdW-DF2 was 26% off, mostly too low, and misses). The 14 free-energy barriers to a layer's decomposition on metals were 51% off, mostly too high, which misses, and is no better than guessing one value for all (rev-vdW-DF2 was 50% off, and misses). The worst was four times too high, in a perfect layer that left its fragments no free site, and 3 more layers gave no value. The 10 chances that a precursor reacts at a collision were 4.2 decades off, too high in 8, which misses, and is no better than guessing one value for all (rev-vdW-DF2 was 4.0 decades off, too high in 8, and misses). About half of those references are our estimates from the dose that saturates a face, whereas the calculation is for its best site. The 12 chances that H₂ or CH₄ reacts at a collision with a metal were 1.6 decades off, too high in 12, which passes (rev-vdW-DF2 was 1.0 decades off, too high in 10, and passes). The 43 full layers' densities were 27% off, which misses. On metals the outcome was right for 42 of 43 molecules that react on heating, and 18 of 27 that leave whole, which misses. Another 5 of its slowest cases hadn't ended. No rate was checked for a precursor of Mo, Ru or Hf, on a native oxide, or for any precursor on a layer.", "The layer is one packing in a small periodic cell, on an ideal slab, and a missing molecule repeats in every cell. A real layer has a range of gaps, and boundaries and dirt, and can spread aside to make room. A co-reactant can also change it, as by hydrolysing a silane's remaining ligands. So these numbers don't say whether a real film grows. No barrier in a layer has been checked against a measurement.", "Forty cases on layers were searched again, from another seed and with twice the effort. In r²SCAN+rVV10, 76 bound states moved by 0.06 eV on average (5% of the binding), and three were lower by 0.2 to 0.9 eV. 126 reactions' tops moved by 0.15 eV (13% of their mean distance from the gas's level): 12 were lower by 0.2 to 1.3 eV, and 14 higher by 0.2 to 1.0. So the fastest rate at 250 °C moved over a hundredfold on 17 of 75 faces. Both searches share their potentials and their rules for sites, and can miss the same path.", "Outside the rates, energies are electronic ones, extrapolated to no smearing, with no zero-point, thermal or entropy terms and no spin–orbit coupling. They hold for this slab and coverage, and the slab's size wasn't varied for this case.", "These are calculated steps on ideal slabs, and no forecast of whether or where a film grows, even where the methods agree. A rule that we built on such steps called 22 of 50 published cases of selective deposition rightly (44%), where always saying “no selectivity” gets 25."], "doubts": ["This is one patch of 1.2 nm² of one glass, whose sites differ from each other and from other patches'."], "on_the_full_layer": {"the_layer_alone": {"room_above_the_roomiest_site_Å": 4.0, "gap_eV": {"r²SCAN+rVV10": 3.05, "HSE06-D3(BJ)": 3.83}, "band_edges_from_the_vacuum_eV": {"r²SCAN+rVV10": {"highest_filled": -5.13, "lowest_empty": -2.08}, "HSE06-D3(BJ)": {"highest_filled": -5.53, "lowest_empty": -1.69}}, "dipole_e_Å": 0.04}, "binding": {"value": {"quantity": "adsorption energy of the whole precursor, which is negative where it binds", "eV": {"r²SCAN+rVV10": -1.8, "HSE06-D3(BJ)": -1.88, "optB88-vdW": -1.85, "rev-vdW-DF2": -1.42, "ωB97M-V": -1.96}, "agreement": "The slab's 5 methods with dispersion agree on the sign, and span 0.54 eV, or 30% of r²SCAN+rVV10's value."}, "held_by": "bonding of its Hf to the face's O and bonding of its N to the face's Hf", "shortest_distances_Å": {"its N to the face's Hf": 2.33, "its Hf to the face's O": 2.24}, "height_of_its_Hf_above_the_undisturbed_layer's_highest_heavy_atom_Å": -1.0, "bader_charge_of_the_bound_molecule_e": 0.06}, "reactions": [{"sort": "scission of its Hf–NMe₂ bond", "equation": "Hf(NMe₂)₄ → Hf(NMe₂)₃* + NMe₂*"}, {"sort": "an attack at the inhibitor's own N–H", "equation": "[C₆H₅N]H* + Hf(NMe₂)₄ → [C₆H₅N]Hf(NMe₂)₃* + HNMe₂", "outcome": "DFT converged a saddle, which in the learned potential leads from the whole precursor to the products. On the way in between the inhibitors, the potential found no hump that lay above both its own top of the reaction and a level 1.1 eV under the gas.", "values": [{"quantity": "energy of the saddle, from the layer and the gas apart", "eV": {"r²SCAN+rVV10": 0.23, "HSE06-D3(BJ)": 0.18, "optB88-vdW": 0.16, "rev-vdW-DF2": 0.55, "ωB97M-V": 0.23}, "agreement": "The slab's 5 methods with dispersion agree on the sign, and span 0.39 eV, or 170% of r²SCAN+rVV10's value."}, {"quantity": "barrier, from the bound precursor to the saddle", "eV": {"r²SCAN+rVV10": 2.03, "HSE06-D3(BJ)": 2.05, "optB88-vdW": 2.01, "rev-vdW-DF2": 1.97, "ωB97M-V": 2.19}, "agreement": "The slab's 5 methods with dispersion span 0.22 eV, or 11% of r²SCAN+rVV10's value."}, {"quantity": "reaction energy with all the products on the surface, from the layer and the gas apart", "eV": {"r²SCAN+rVV10": -0.64, "HSE06-D3(BJ)": -0.7, "optB88-vdW": -0.73, "rev-vdW-DF2": -0.28, "ωB97M-V": -0.78}, "agreement": "The slab's 5 methods with dispersion agree on the sign, and span 0.50 eV, or 78% of r²SCAN+rVV10's value."}, {"quantity": "reaction energy with its last product in the gas, from the layer and the gas apart", "eV": {"r²SCAN+rVV10": -0.34, "HSE06-D3(BJ)": -0.47, "optB88-vdW": -0.43, "rev-vdW-DF2": -0.15, "ωB97M-V": -0.4}, "agreement": "The slab's 5 methods with dispersion agree on the sign, and span 0.32 eV, or 94% of r²SCAN+rVV10's value."}], "states": [{"state": "the reaction's top", "energy_eV": 0.23, "lengths_Å": {"H115–N124": 1.37, "Hf122–N108": 2.38, "N108–H115": 1.28, "Hf122–N124": 2.28}, "height_of_its_Hf_above_the_undisturbed_layer's_highest_heavy_atom_Å": -0.5, "other_changes_among_the_surface's_own_bonds": "Hf79–O81 parted", "bonded_neighbours_Å": {"N108": "H115 1.28, C109 1.42, Hf84 2.17, Hf122 2.38", "H115": "N108 1.28, Hf122 2.31", "Hf122": "N133 2.04, N151 2.05, N142 2.11, N124 2.28, N108 2.38, H115 2.31, C109 2.83", "N124": "C123 1.45, C125 1.46, Hf122 2.28"}, "bader_charges_e": {"N108": -1.43, "H115": 0.46, "Hf122": 2.46, "N124": -1.22}, "gap_eV": {"r²SCAN+rVV10": 2.65, "HSE06-D3(BJ)": 3.57}, "dipole_e_Å": 0.15}, {"state": "the products on the surface", "energy_eV": -0.64, "lengths_Å": {"H115–N124": 1.02, "Hf122–N108": 2.19, "N108–H115": 2.78, "Hf122–N124": 2.7}, "height_of_its_Hf_above_the_undisturbed_layer's_highest_heavy_atom_Å": -0.8, "other_changes_among_the_surface's_own_bonds": "Hf79–O81 parted", "bonded_neighbours_Å": {"N108": "C109 1.39, Hf84 2.11, Hf122 2.19", "H115": "N124 1.02", "Hf122": "N142 2.05, N133 2.06, N151 2.07, N108 2.19, N124 2.70, C109 2.72", "N124": "H115 1.02, C123 1.47, C125 1.47, Hf122 2.70"}, "bader_charges_e": {"N108": -1.48, "H115": 0.36, "Hf122": 2.44, "N124": -1.08}, "gap_eV": {"r²SCAN+rVV10": 2.77, "HSE06-D3(BJ)": 3.65}, "dipole_e_Å": 0.33}, {"state": "the surface without what leaves", "energy_eV": -0.34, "lengths_Å": {"Hf122–N108": 2.11}, "height_of_its_Hf_above_the_undisturbed_layer's_highest_heavy_atom_Å": -0.9, "bonded_neighbours_Å": {"N108": "C109 1.40, Hf122 2.11, Hf84 2.11", "Hf122": "N142 2.03, N151 2.05, N133 2.06, N108 2.11, C109 2.61, C114 2.83"}, "bader_charges_e": {"N108": -1.48, "Hf122": 2.39}, "gap_eV": {"r²SCAN+rVV10": 2.81, "HSE06-D3(BJ)": 3.74}, "dipole_e_Å": 0.19}], "positions_Å": {"the reaction's top": "Hf84 2.07 6.82 15.65; N108 2.00 7.06 17.81; C109 0.92 7.82 18.32; H115 1.96 6.03 18.56; Hf122 3.36 7.47 19.72; C123 2.93 4.24 19.90; N124 2.21 5.50 19.80; C125 1.10 5.49 20.76; H126 2.24 3.39 19.81; H127 3.72 4.17 19.14; H128 3.41 4.12 20.88; H129 0.45 4.62 20.60; H130 0.49 6.38 20.67; H131 1.47 5.43 21.79; C132 6.35 6.40 19.75; N133 5.05 6.53 20.37; C134 5.07 5.89 21.67; H135 6.61 5.34 19.59; H136 6.37 6.88 18.78; H137 7.14 6.83 20.38; H138 4.09 5.95 22.16; H139 5.80 6.36 22.34; H140 5.35 4.82 21.60; C141 5.04 8.39 17.27; N142 4.42 8.83 18.51; C143 5.10 9.92 19.17; H144 4.72 7.38 17.02; H145 6.14 8.37 17.37; H146 4.83 9.03 16.41; H147 4.74 10.02 20.20; H148 6.20 9.77 19.20; H149 4.95 10.90 18.70; C150 1.62 8.65 22.12; N151 2.90 8.37 21.50; C152 3.96 8.83 22.38; H153 1.48 9.73 22.28; H154 0.79 8.29 21.52; H155 1.56 8.16 23.11; H156 4.95 8.60 21.97; H157 3.91 9.92 22.54; H158 3.89 8.36 23.37"}}], "rates": {"celsius": [150, 250, 350], "gas_pressure_Pa": 10, "log10_collisions_with_a_site_per_second": [4.1, 4.1, 4.0], "the_whole_molecule": {"vibrations": "estimated", "entropy_of_adsorption_J_per_mol_K_at_250_C_and_1_bar": -293, "desorption": {"log10_prefactor_per_second_at_250_C": 23.1, "arrhenius_activation_energy_eV_at_250_C": {"r²SCAN+rVV10": 1.69, "rev-vdW-DF2": 1.31, "optB88-vdW": 1.74, "HSE06-D3(BJ)": 1.77, "ωB97M-V": 1.85}, "log10_rate_constant_per_second": {"r²SCAN+rVV10": [3.0, 6.9, 9.5], "rev-vdW-DF2": [7.6, 10.6, 12.6], "optB88-vdW": [2.4, 6.4, 9.1], "HSE06-D3(BJ)": [2.1, 6.1, 8.8], "ωB97M-V": [1.1, 5.4, 8.2], "spread": [6.5, 5.2, 4.4]}}, "log10_share_of_sites_taken_if_it_did_not_react": {"r²SCAN+rVV10": [0.0, -2.8, -5.4], "rev-vdW-DF2": [-3.4, -6.5, -8.5], "optB88-vdW": [0.0, -2.3, -5.0], "HSE06-D3(BJ)": [0.0, -2.0, -4.8], "ωB97M-V": [0.0, -1.3, -4.2], "spread": [3.4, 5.2, 4.3]}}, "reactions": [{"equation": "[C₆H₅N]H* + Hf(NMe₂)₄ → [C₆H₅N]Hf(NMe₂)₃* + HNMe₂, where the inhibitor's group is in square brackets", "vibrations": "estimated", "over_its_transition_state_from_the_bound_molecule": {"log10_prefactor_per_second_at_250_C": 13.3, "arrhenius_activation_energy_eV_at_250_C": {"r²SCAN+rVV10": 1.97, "rev-vdW-DF2": 1.91, "optB88-vdW": 1.95, "HSE06-D3(BJ)": 2.0, "ωB97M-V": 2.13}, "log10_rate_constant_per_second": {"r²SCAN+rVV10": [-10.2, -5.7, -2.7], "rev-vdW-DF2": [-9.5, -5.2, -2.2], "optB88-vdW": [-10.0, -5.5, -2.5], "HSE06-D3(BJ)": [-10.5, -6.0, -2.9], "ωB97M-V": [-12.1, -7.3, -4.0], "spread": [2.6, 2.1, 1.8]}}, "log10_reverse_rate_constant_per_second": {"r²SCAN+rVV10": [3.9, 5.6, 6.8], "rev-vdW-DF2": [4.3, 6.0, 7.1], "optB88-vdW": [3.6, 5.4, 6.6], "HSE06-D3(BJ)": [3.8, 5.5, 6.7], "ωB97M-V": [2.1, 4.2, 5.6], "spread": [2.2, 1.8, 1.5]}, "desorption_of_its_by_product": "at once", "log10_chance_that_a_colliding_molecule_reacts_before_it_leaves": {"r²SCAN+rVV10": [-13.2, -12.6, -12.2], "rev-vdW-DF2": [-17.1, -15.7, -14.8], "optB88-vdW": [-12.4, -11.9, -11.6], "HSE06-D3(BJ)": [-12.6, -12.1, -11.7], "ωB97M-V": [-13.3, -12.6, -12.2], "spread": [4.7, 3.8, 3.2]}, "log10_rate_per_site_per_second": {"r²SCAN+rVV10": [-10.2, -8.5, -8.1], "rev-vdW-DF2": [-13.0, -11.7, -10.7], "optB88-vdW": [-10.0, -7.9, -7.5], "HSE06-D3(BJ)": [-10.5, -8.0, -7.7], "ωB97M-V": [-12.1, -8.6, -8.1], "spread": [3.0, 3.8, 3.2]}}]}}, "on_the_layer_with_one_molecule_missing": {"the_layer_alone": {"room_above_the_roomiest_site_Å": 5.6, "gap_eV": {"r²SCAN+rVV10": 2.72, "HSE06-D3(BJ)": 3.46}, "band_edges_from_the_vacuum_eV": {"r²SCAN+rVV10": {"highest_filled": -5.27, "lowest_empty": -2.56}, "HSE06-D3(BJ)": {"highest_filled": -5.67, "lowest_empty": -2.21}}, "dipole_e_Å": -0.19}, "binding": {"value": {"quantity": "adsorption energy of the whole precursor, which is negative where it binds", "eV": {"r²SCAN+rVV10": -3.23, "HSE06-D3(BJ)": -3.33, "optB88-vdW": -2.99, "rev-vdW-DF2": -2.56, "ωB97M-V": -3.47}, "agreement": "The slab's 5 methods with dispersion agree on the sign, and span 0.91 eV, or 28% of r²SCAN+rVV10's value."}, "held_by": "bonding of its N to the face's Hf and bonding of its Hf to the face's O", "shortest_distances_Å": {"its N to the face's Hf": 2.22, "its Hf to the face's O": 2.18}, "height_of_its_Hf_above_the_undisturbed_layer's_highest_heavy_atom_Å": -1.0, "bader_charge_of_the_bound_molecule_e": 0.15, "notes_on_the_results": {"doubts": ["The search met a form of the layer that lies 0.17 eV below the one that it was given, and its energies count from that."]}}, "reactions": [{"sort": "scission of its Hf–NMe₂ bond", "equation": "Hf(NMe₂)₄ → Hf(NMe₂)₃* + NMe₂*, where the product has changes beyond this equation (1 N–H bond formed with the surface's H)"}, {"sort": "an attack at the inhibitor's own N–H", "equation": "[C₆H₅N]H* + Hf(NMe₂)₄ → [C₆H₅N]Hf(NMe₂)₃* + HNMe₂", "outcome": "DFT converged a saddle, which in the learned potential leads from the whole precursor to the products. On the way in between the inhibitors, the potential found no hump that lay above both its own top of the reaction and a level 1.1 eV under the gas.", "values": [{"quantity": "energy of the saddle, from the layer and the gas apart", "eV": {"r²SCAN+rVV10": -1.92, "HSE06-D3(BJ)": -1.95, "optB88-vdW": -1.78, "rev-vdW-DF2": -1.4, "ωB97M-V": -2.07}, "agreement": "The slab's 5 methods with dispersion agree on the sign, and span 0.67 eV, or 35% of r²SCAN+rVV10's value."}, {"quantity": "barrier, from the bound precursor to the saddle", "eV": {"r²SCAN+rVV10": 1.3, "HSE06-D3(BJ)": 1.38, "optB88-vdW": 1.21, "rev-vdW-DF2": 1.16, "ωB97M-V": 1.4}, "agreement": "The slab's 5 methods with dispersion span 0.24 eV, or 18% of r²SCAN+rVV10's value."}, {"quantity": "reaction energy with all the products on the surface, from the layer and the gas apart", "eV": {"r²SCAN+rVV10": -2.79, "HSE06-D3(BJ)": -2.78, "optB88-vdW": -2.66, "rev-vdW-DF2": -2.23, "ωB97M-V": -3.1}, "agreement": "The slab's 5 methods with dispersion agree on the sign, and span 0.87 eV, or 31% of r²SCAN+rVV10's value."}, {"quantity": "reaction energy with its last product in the gas, from the layer and the gas apart", "eV": {"r²SCAN+rVV10": -2.05, "HSE06-D3(BJ)": -2.17, "optB88-vdW": -1.91, "rev-vdW-DF2": -1.63, "ωB97M-V": -2.21}, "agreement": "The slab's 5 methods with dispersion agree on the sign, and span 0.58 eV, or 28% of r²SCAN+rVV10's value."}], "states": [{"state": "the reaction's top", "energy_eV": -1.92, "lengths_Å": {"H101–N110": 1.37, "Hf108–N94": 2.39, "N94–H101": 1.26, "Hf108–N110": 2.3}, "height_of_its_Hf_above_the_undisturbed_layer's_highest_heavy_atom_Å": -0.1, "bonded_neighbours_Å": {"N94": "H101 1.26, C95 1.41, Hf79 2.15, Hf108 2.39", "H101": "N94 1.26, Hf108 2.29", "Hf108": "N119 2.05, N128 2.08, N110 2.30, N137 2.32, N94 2.39, O72 2.13, H101 2.29", "N110": "C109 1.43, C111 1.46, Hf108 2.30"}, "bader_charges_e": {"N94": -1.46, "H101": 0.47, "Hf108": 2.55, "N110": -1.21}, "gap_eV": {"r²SCAN+rVV10": 2.52, "HSE06-D3(BJ)": 3.43}, "dipole_e_Å": 0.06}, {"state": "the products on the surface", "energy_eV": -2.79, "lengths_Å": {"H101–N110": 1.02, "Hf108–N94": 2.22, "N94–H101": 2.51, "Hf108–N110": 2.43}, "height_of_its_Hf_above_the_undisturbed_layer's_highest_heavy_atom_Å": -0.2, "bonded_neighbours_Å": {"N94": "C95 1.39, Hf79 2.09, Hf108 2.22", "H101": "N110 1.02", "Hf108": "N128 2.08, N119 2.10, N94 2.22, N137 2.29, N110 2.43, O72 2.13", "N110": "H101 1.02, C109 1.47, C111 1.47, Hf108 2.43"}, "bader_charges_e": {"N94": -1.48, "H101": 0.39, "Hf108": 2.56, "N110": -1.12}, "gap_eV": {"r²SCAN+rVV10": 2.35, "HSE06-D3(BJ)": 3.27}, "dipole_e_Å": 0.1}, {"state": "the surface without what leaves", "energy_eV": -2.05, "lengths_Å": {"Hf108–N94": 2.0}, "height_of_its_Hf_above_the_undisturbed_layer's_highest_heavy_atom_Å": -0.5, "bonded_neighbours_Å": {"N94": "C95 1.41, Hf108 2.00, Hf79 2.12", "Hf108": "N94 2.00, N128 2.07, N119 2.09, N137 2.29, O72 2.11"}, "bader_charges_e": {"N94": -1.5, "Hf108": 2.48}, "gap_eV": {"r²SCAN+rVV10": 2.6, "HSE06-D3(BJ)": 3.51}, "dipole_e_Å": 0.1}], "notes_on_the_results": {"doubts": ["The search met a form of the layer that lies 0.17 eV below the one that it was given, and its energies count from that."]}}], "rates": {"celsius": [150, 250, 350], "gas_pressure_Pa": 10, "log10_collisions_with_a_site_per_second": [4.1, 4.1, 4.0], "the_whole_molecule": {"vibrations": "estimated", "entropy_of_adsorption_J_per_mol_K_at_250_C_and_1_bar": -323, "desorption": {"log10_prefactor_per_second_at_250_C": 24.7, "arrhenius_activation_energy_eV_at_250_C": {"r²SCAN+rVV10": 3.07, "rev-vdW-DF2": 2.41, "optB88-vdW": 2.84, "HSE06-D3(BJ)": 3.18, "ωB97M-V": 3.32}, "log10_rate_constant_per_second": {"r²SCAN+rVV10": [-11.9, -4.9, -0.1], "rev-vdW-DF2": [-4.0, 1.5, 5.2], "optB88-vdW": [-9.1, -2.6, 1.7], "HSE06-D3(BJ)": [-13.1, -5.9, -1.0], "ωB97M-V": [-14.8, -7.2, -2.1], "spread": [10.8, 8.7, 7.3]}}, "log10_share_of_sites_taken_if_it_did_not_react": {"r²SCAN+rVV10": [0.0, 0.0, 0.0], "rev-vdW-DF2": [0.0, 0.0, -1.2], "optB88-vdW": [0.0, 0.0, 0.0], "HSE06-D3(BJ)": [0.0, 0.0, 0.0], "ωB97M-V": [0.0, 0.0, 0.0], "spread": [0.0, 0.0, 1.2]}}, "reactions": [{"equation": "Hf(NMe₂)₄ → Hf(NMe₂)₃* + NMe₂*, where the product has changes beyond this equation (1 N–H bond formed with the surface's H)"}, {"equation": "[C₆H₅N]H* + Hf(NMe₂)₄ → [C₆H₅N]Hf(NMe₂)₃* + HNMe₂, where the inhibitor's group is in square brackets", "vibrations": "estimated", "over_its_transition_state_from_the_bound_molecule": {"log10_prefactor_per_second_at_250_C": 14.0, "log10_rate_constant_per_second": {"r²SCAN+rVV10": [-0.7, 2.1, 4.0], "rev-vdW-DF2": [1.0, 3.5, 5.2], "optB88-vdW": [0.4, 3.0, 4.7], "HSE06-D3(BJ)": [-1.6, 1.4, 3.4], "ωB97M-V": [-1.8, 1.2, 3.2], "spread": [2.8, 2.3, 2.0]}}, "log10_rate_per_site_per_second_if_it_were_the_only_reaction": {"r²SCAN+rVV10": [-0.7, 2.1, 3.7], "rev-vdW-DF2": [1.0, 3.4, 3.7], "optB88-vdW": [0.4, 2.9, 4.0], "HSE06-D3(BJ)": [-1.6, 1.3, 3.3], "ωB97M-V": [-1.8, 1.2, 3.2], "spread": [2.8, 2.2, 0.8]}}]}}, "run_times": ["annealing of the layer with the learned potential PET-MAD and D3(BJ), 2 runs (107 to 121 atoms): 427 to 605 s each on 16 vCPUs (AMD EPYC).", "search for the precursor's poses on the layer with the learned potential PET-MAD and D3(BJ), 2 runs (144 to 158 atoms): 1,053 to 1,108 s each on 16 vCPUs (AMD EPYC).", "search for the precursor's reaction in the layer with the learned potential PET-MAD and D3(BJ), 4 runs (144 to 158 atoms): 2,612 to 6,172 s each on 16 vCPUs (AMD EPYC, Intel Xeon).", "r²SCAN+rVV10 relaxation of a molecule in the DFT code, with the learned potential PET-MAD choosing the steps (37 atoms): 101 s on 16 vCPUs (AMD EPYC).", "r²SCAN+rVV10 single point of a molecule in the DFT code, with a search for lower electronic states (37 atoms): 54 s on 16 vCPUs (AMD EPYC).", "r²SCAN+rVV10 relaxation, with the learned potential PET-MAD choosing the steps, 15 runs (107 to 158 atoms): 30 to 276 s each on 16 vCPUs (AMD EPYC, Intel Xeon).", "anneals by molecular dynamics, and relaxations with a learned potential, and not DFT, 8 runs (144 to 158 atoms): 145 to 251 s each on one shared H100.", "r²SCAN+rVV10 single point, with a search for lower electronic states, 14 runs (107 to 158 atoms): 209 to 883 s each on 16 vCPUs (AMD EPYC, Intel Xeon).", "r²SCAN+rVV10 held relaxation, with the learned potential PET-MAD choosing the steps (158 atoms): 86 s on 16 vCPUs (AMD EPYC).", "r²SCAN+rVV10 search for a saddle in the DFT code, with the learned potential PET-MAD choosing the steps, 4 runs (144 to 158 atoms): 311 to 912 s each on 16 vCPUs (AMD EPYC, Intel Xeon).", "r²SCAN+rVV10 relaxation of a molecule in the DFT code, with the learned potential PET-MAD choosing the steps (10 atoms): 20 s on 8 vCPUs (AMD EPYC).", "r²SCAN+rVV10 single point of a molecule in the DFT code, with a search for lower electronic states (10 atoms): 21 s on 8 vCPUs (AMD EPYC).", "rev-vdW-DF2 single point, with a search for lower electronic states, 2 runs (107 to 121 atoms): 172 to 203 s each on 16 vCPUs (Intel Xeon).", "optB88-vdW single point, with a search for lower electronic states, 2 runs (107 to 121 atoms): 181 to 191 s each on 16 vCPUs (Intel Xeon).", "HSE06-D3(BJ) single point, with a search for lower electronic states, 2 runs (107 to 121 atoms): 429 to 643 s each on 16 vCPUs (AMD EPYC, Intel Xeon).", "ωB97M-V single point, with a search for lower electronic states, 2 runs (107 to 121 atoms): 1,476 to 4,879 s each on 16 vCPUs (AMD EPYC, Intel Xeon).", "rev-vdW-DF2 single point of a molecule in the DFT code, with a search for lower electronic states (37 atoms): 31 s on 16 vCPUs (AMD EPYC).", "optB88-vdW single point of a molecule in the DFT code, with a search for lower electronic states (37 atoms): 23 s on 16 vCPUs (AMD EPYC).", "HSE06-D3(BJ) single point of a molecule in the DFT code, with a search for lower electronic states (37 atoms): 22 s on one H200.", "ωB97M-V single point of a molecule in the DFT code, with a search for lower electronic states (37 atoms): 55 s on one H200.", "rev-vdW-DF2 single point of a molecule in the DFT code, with a search for lower electronic states (10 atoms): 14 s on 8 vCPUs (AMD EPYC).", "optB88-vdW single point of a molecule in the DFT code, with a search for lower electronic states (10 atoms): 15 s on 8 vCPUs (AMD EPYC).", "HSE06-D3(BJ) single point of a molecule in the DFT code, with a search for lower electronic states (10 atoms): 18 s on 8 vCPUs (AMD EPYC).", "ωB97M-V single point of a molecule in the DFT code, with a search for lower electronic states (10 atoms): 42 s on 8 vCPUs (AMD EPYC).", "rev-vdW-DF2 single points on 6 structures in the DFT code, with a search for lower electronic states, 2 runs (144 to 158 atoms): 1,165 to 1,173 s each on 16 vCPUs (Intel Xeon).", "optB88-vdW single points on 6 structures in the DFT code, with a search for lower electronic states, 2 runs (144 to 158 atoms): 1,032 to 1,554 s each on 16 vCPUs (Intel Xeon).", "HSE06-D3(BJ) single points on 6 structures in the DFT code, with a search for lower electronic states, 2 runs (144 to 158 atoms): 3,284 to 7,974 s each on 16 vCPUs (AMD EPYC, Intel Xeon).", "ωB97M-V single points on 6 structures in the DFT code, with a search for lower electronic states, 2 runs (144 to 158 atoms): 11,842 to 27,834 s each on 16 vCPUs (Intel Xeon)."]}